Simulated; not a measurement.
{"material": "amorphous SiO₂/largely crystalline HfO₂ with an oxide layer of 50% Ca and 50% U", "family": "dipole layers between amorphous silica and largely crystalline hafnia", "design": {"dopant": "U", "codopant": "Ca", "share": 50}, "added_cations_1e14_per_cm2": {"Ca": 3.63, "U": 3.63}, "method": "Learned potentials made this structure. NEP89 quenched the two films, and PET-MAD relaxed them, and then, with every mass set to 25 u, melted the middle of the stack at 5000 K, held it at 3200 K for 4.5 ps, cooled it to 1400 K in 9 ps and then to 100 K, and relaxed it. r²SCAN at 500 eV (PAW, Γ point, dipole correction) then relaxed it for up to 12 steps, towards 0.12 eV/Å. Atoms tagged 0 stayed where the potentials put them, and those tagged 2 moved as one body. The undoped stacks' and crystalline oxides' values were calculated beforehand in the DFT code, with the same PAW files. A threshold shift is the vacuum step of a blank, which is the same stack with a layer of HfO₂, less this stack's.", "check_against_measurements": "This method missed its check: for six elements, differences between mean shifts were 0.32 V off, where 0.25 was allowed and predicting no change gives 0.44. That supports a large change's direction, and not its size. The other quantities are unchecked. No measured shift was compared for Ca. No measured shift was compared for U.", "limits": "There is no silicon channel, gate metal or fixed charge, and the layer was put at the interface by hand. The potentials have no explicit long-range electrostatics. PET-MAD's energies favour large dipoles more than r²SCAN's do, so it probably exaggerates differences between layers. The slab's free faces can set its gap. The melt's height is fixed by an assumed volume for each oxide, which the added thickness mostly repeats.", "note": "This is one small glass. Its step scatters from glass to glass by 0.6 to 1.2 V, depending on the layer, so only the mean of many is a prediction. A state's shares are as the DFT code divides it among the atoms, and another division would give other shares.", "zero_of_the_shifts": "The blank only adds HfO₂ to HfO₂, which should shift nothing, yet its vacuum step lies 0.26 ± 0.05 V from that of the stack with no layer, for an unknown cause. So the zero of these shifts is unsure by about that much, and those from the blank were mostly more negative than the measured ones.", "threshold_shift_of_all_cells_V": {"mean": -0.321, "standard_error": 0.074, "cells": 124, "mean_from_the_stack_with_no_layer": -0.041}, "r2SCAN": {"vacuum_step_hafnia_less_silica_eV": -1.702, "slab_gap_eV": 0.779, "highest_filled_state_shares": {"O": 0.95, "Si": 0.04, "Hf": 0.0, "U": 0.0, "Ca": 0.01}, "lowest_empty_state_shares": {"O": 0.09, "Si": 0.0, "Hf": 0.0, "U": 0.91, "Ca": 0.0}, "threshold_shift_V": 0.333, "largest_force_left_eV_per_angstrom": 0.115, "dopants": {"Ca": {"effective_coordination_number": 5.03, "oxygen_bond_angstrom": 2.334, "share_of_its_oxygens_on_Si": 0.42, "share_of_its_oxygens_on_Hf": 0.53}, "U": {"effective_coordination_number": 4.34, "oxygen_bond_angstrom": 2.014, "share_of_its_oxygens_on_Si": 0.06, "share_of_its_oxygens_on_Hf": 0.67}}, "Si_O_Si_bridges": 44, "oxygens_on_one_Si": 8, "O_O_bonds": 0}, "structure_from_the_learned_potentials": {"cell_angstrom": [10.5, 10.5, 29.0], "elements": "O O Si O O O O Si Si O O Si O O O Si O O Si Si Si O O Si O O O Si O O Si Si O O O O O Si Si O O O Si Si O O Si O O Si O O O O O O O O O Si O Si Si O O O O Si Si O O Si Hf O O O Hf Hf O O O Hf O Hf O Hf Hf O O Hf Hf O O O O Hf O O O O Hf Hf O Hf Hf O O O O O O O O O Hf Hf Hf Hf O O O O O Hf O O Hf O O O O Hf O O O Hf Hf O O O Hf O O O O O U U O Ca O Ca O O O O O U Ca O O Ca O O U O O O", "tags": "100010111010110001101101111100110011101101010001000101011110010100001000112212121111212222222122211212122112112211121222122111111112122211221221111111111111111111111111", "positions_angstrom": [[5.614, 10.411, 17.907], [0.514, 7.755, 7.832], [7.578, 5.099, 5.871], [5.448, 2.96, 7.225], [0.899, 1.674, 10.238], [6.96, 9.418, 5.654], [9.034, 7.755, 11.448], [8.319, 3.561, 11.604], [3.426, 0.08, 9.235], [1.35, 4.02, 5.286], [9.519, 10.362, 10.953], [0.034, 3.964, 6.271], [9.034, 2.449, 10.678], [0.217, 3.895, 17.925], [3.249, 5.728, 5.517], [6.077, 6.374, 8.124], [7.47, 6.648, 5.297], [9.828, 6.176, 9.511], [9.906, 1.209, 10.042], [3.808, 7.034, 6.281], [5.611, 2.744, 10.713], [6.889, 3.679, 10.853], [5.039, 7.69, 5.452], [4.88, 2.236, 13.688], [0.884, 6.38, 11.642], [6.086, 1.233, 10.344], [5.448, 3.532, 14.548], [5.351, 6.297, 11.268], [6.71, 7.757, 7.558], [0.316, 5.029, 7.462], [6.238, 10.374, 9.457], [3.065, 9.689, 11.974], [4.504, 6.445, 7.655], [2.979, 3.756, 7.358], [8.115, 3.089, 13.14], [2.999, 0.322, 10.794], [9.066, 5.025, 11.691], [4.164, 3.02, 8.182], [9.808, 6.346, 11.121], [7.35, 9.326, 9.952], [4.05, 3.232, 5.034], [1.961, 6.304, 9.321], [5.555, 2.891, 5.619], [8.379, 9.246, 11.211], [9.461, 0.794, 8.465], [3.743, 1.508, 8.59], [9.966, 0.881, 6.935], [4.777, 9.677, 9.359], [0.534, 10.145, 6.623], [2.902, 4.169, 5.766], [2.411, 9.718, 8.362], [6.005, 6.224, 9.741], [6.595, 4.036, 5.106], [5.919, 5.439, 12.464], [0.008, 2.388, 6.659], [4.566, 9.877, 12.572], [5.649, 7.823, 11.761], [2.601, 8.314, 11.256], [3.701, 6.026, 11.205], [0.559, 6.25, 8.473], [9.084, 4.483, 5.705], [5.918, 8.996, 12.83], [1.488, 8.949, 7.276], [4.631, 3.536, 9.654], [8.576, 0.774, 6.125], [6.12, 1.372, 5.444], [6.996, 5.216, 7.406], [7.029, 0.372, 6.38], [2.298, 6.752, 10.867], [2.605, 8.134, 6.39], [6.599, 0.377, 8.004], [6.583, 7.89, 5.933], [9.612, 0.098, 19.914], [7.644, 9.225, 16.506], [6.537, 5.395, 23.958], [1.618, 0.147, 22.152], [1.742, 5.43, 18.555], [2.729, 8.894, 22.434], [5.465, 1.765, 19.902], [9.395, 3.645, 21.954], [5.513, 8.95, 20.055], [6.94, 1.851, 18.545], [8.254, 8.781, 20.313], [9.478, 3.678, 19.8], [4.095, 1.897, 23.922], [6.079, 10.316, 15.815], [0.142, 0.144, 23.539], [4.148, 0.148, 21.958], [9.343, 1.896, 23.913], [2.732, 1.897, 22.443], [7.979, 5.394, 22.43], [9.342, 5.4, 23.909], [6.538, 8.89, 23.958], [8.018, 3.637, 18.33], [1.286, 1.895, 23.966], [5.394, 0.141, 23.543], [4.145, 3.644, 21.959], [5.214, 5.549, 16.524], [1.863, 5.051, 16.293], [6.864, 3.642, 22.151], [4.446, 7.119, 19.84], [5.392, 7.142, 23.536], [3.025, 5.404, 20.308], [5.393, 3.643, 23.544], [7.981, 1.894, 22.436], [0.255, 0.064, 15.145], [5.844, 7.244, 18.26], [1.615, 3.645, 22.153], [3.976, 10.302, 15.66], [3.021, 8.839, 20.293], [9.392, 7.144, 21.947], [6.865, 0.143, 22.149], [8.122, 2.05, 20.337], [5.514, 5.27, 19.718], [4.297, 3.549, 19.83], [0.14, 3.645, 23.542], [7.023, 8.894, 18.622], [2.729, 5.396, 22.436], [1.285, 5.397, 23.96], [9.397, 0.148, 21.951], [2.802, 10.485, 18.306], [4.143, 7.142, 21.952], [6.538, 1.891, 23.962], [1.794, 8.743, 18.58], [4.731, 2.565, 12.088], [3.026, 7.103, 18.383], [4.257, 0.086, 19.764], [0.33, 8.901, 20.044], [10.343, 9.912, 17.845], [1.85, 2.092, 16.272], [2.967, 3.79, 18.354], [0.14, 7.144, 23.534], [0.456, 7.122, 18.125], [1.612, 7.145, 22.142], [4.095, 8.892, 23.909], [7.979, 8.893, 22.428], [7.432, 2.92, 14.978], [3.032, 1.876, 20.327], [6.863, 7.144, 22.141], [1.287, 8.891, 23.958], [9.602, 7.076, 19.81], [9.344, 8.895, 23.904], [4.093, 5.397, 23.914], [8.292, 5.448, 20.238], [0.039, 1.844, 19.802], [9.566, 7.4, 15.205], [9.832, 8.644, 16.471], [0.416, 3.789, 15.782], [7.566, 4.761, 15.877], [3.813, 3.66, 16.213], [2.063, 10.191, 13.13], [2.003, 2.141, 12.052], [9.392, 2.615, 15.676], [5.505, 3.386, 17.96], [3.362, 1.948, 14.141], [8.438, 7.37, 18.128], [7.404, 9.601, 12.481], [6.622, 5.258, 17.828], [6.219, 6.116, 14.456], [0.912, 3.549, 13.968], [6.037, 1.158, 14.155], [1.71, 1.94, 18.476], [7.007, 1.563, 16.443], [1.583, 8.803, 16.391], [2.13, 0.152, 15.305], [0.315, 5.346, 20.002], [5.969, 8.634, 14.416], [8.082, 0.192, 18.656]]}, "structure_after_r2SCAN": {"cell_angstrom": [10.5, 10.5, 29.0], "elements": "O O Si O O O O Si Si O O Si O O O Si O O Si Si Si O O Si O O O Si O O Si Si O O O O O Si Si O O O Si Si O O Si O O Si O O O O O O O O O Si O Si Si O O O O Si Si O O Si Hf O O O Hf Hf O O O Hf O Hf O Hf Hf O O Hf Hf O O O O Hf O O O O Hf Hf O Hf Hf O O O O O O O O O Hf Hf Hf Hf O O O O O Hf O O Hf O O O O Hf O O O Hf Hf O O O Hf O O O O O U U O Ca O Ca O O O O O U Ca O O Ca O O U O O O", "tags": "100010111010110001101101111100110011101101010001000101011110010100001000112212121111212222222122211212122112112211121222122111111112122211221221111111111111111111111111", "positions_angstrom": [[5.555, 10.114, 17.713], [0.514, 7.755, 7.832], [7.578, 5.099, 5.871], [5.448, 2.96, 7.225], [0.965, 1.568, 10.164], [6.96, 9.418, 5.654], [9.095, 7.755, 11.436], [8.353, 3.543, 11.534], [3.442, 0.07, 9.214], [1.35, 4.02, 5.286], [9.499, 10.381, 10.952], [0.034, 3.964, 6.271], [9.179, 2.495, 10.644], [0.168, 3.587, 17.723], [3.249, 5.728, 5.517], [6.077, 6.374, 8.124], [7.47, 6.648, 5.297], [9.833, 6.16, 9.512], [9.946, 1.189, 10.014], [3.808, 7.034, 6.281], [5.645, 2.692, 10.666], [6.95, 3.601, 10.736], [5.039, 7.69, 5.452], [4.885, 2.04, 13.583], [0.9, 6.327, 11.626], [6.12, 1.173, 10.345], [5.471, 3.309, 14.465], [5.329, 6.137, 11.222], [6.71, 7.757, 7.558], [0.316, 5.029, 7.462], [6.252, 10.33, 9.438], [3.112, 9.576, 11.88], [4.504, 6.445, 7.655], [2.979, 3.756, 7.358], [8.104, 3.017, 13.044], [3.04, 0.275, 10.786], [9.04, 5.033, 11.702], [4.164, 3.02, 8.182], [9.823, 6.329, 11.114], [7.356, 9.278, 9.947], [4.05, 3.232, 5.034], [1.967, 6.244, 9.288], [5.555, 2.891, 5.619], [8.402, 9.222, 11.19], [9.461, 0.794, 8.465], [3.743, 1.508, 8.59], [9.966, 0.881, 6.935], [4.786, 9.648, 9.326], [0.534, 10.145, 6.623], [2.902, 4.169, 5.766], [2.411, 9.718, 8.362], [5.998, 6.14, 9.719], [6.595, 4.036, 5.106], [5.843, 5.201, 12.382], [0.008, 2.388, 6.659], [4.612, 9.715, 12.466], [5.733, 7.623, 11.752], [2.628, 8.24, 11.126], [3.678, 5.931, 11.191], [0.559, 6.25, 8.473], [9.084, 4.483, 5.705], [5.949, 8.839, 12.755], [1.488, 8.949, 7.276], [4.645, 3.518, 9.654], [8.576, 0.774, 6.125], [6.12, 1.372, 5.444], [6.996, 5.216, 7.406], [7.029, 0.372, 6.38], [2.302, 6.677, 10.823], [2.605, 8.134, 6.39], [6.599, 0.377, 8.004], [6.583, 7.89, 5.933], [9.569, -0.251, 19.695], [7.637, 8.936, 16.32], [6.47, 5.056, 23.726], [1.551, -0.192, 21.92], [1.686, 5.101, 18.344], [2.662, 8.555, 22.201], [5.397, 1.436, 19.699], [9.327, 3.306, 21.721], [5.451, 8.635, 19.836], [6.895, 1.527, 18.369], [8.204, 8.433, 20.082], [9.442, 3.339, 19.577], [4.027, 1.558, 23.69], [6.044, 10.074, 15.666], [0.075, -0.196, 23.307], [4.081, -0.192, 21.726], [9.276, 1.557, 23.681], [2.664, 1.557, 22.21], [7.912, 5.055, 22.198], [9.274, 5.06, 23.677], [6.471, 8.551, 23.726], [7.992, 3.289, 18.104], [1.218, 1.556, 23.734], [5.326, -0.198, 23.31], [4.078, 3.305, 21.726], [5.285, 5.252, 16.365], [1.806, 4.772, 16.093], [6.797, 3.303, 21.919], [4.38, 6.799, 19.628], [5.325, 6.803, 23.304], [2.962, 5.07, 20.076], [5.325, 3.304, 23.311], [7.913, 1.555, 22.203], [0.202, -0.333, 14.967], [5.79, 6.915, 18.088], [1.548, 3.306, 21.92], [3.944, 10.023, 15.484], [2.963, 8.516, 20.05], [9.325, 6.804, 21.714], [6.798, -0.196, 21.916], [8.065, 1.738, 20.112], [5.456, 4.953, 19.545], [4.24, 3.218, 19.612], [0.073, 3.305, 23.309], [6.972, 8.568, 18.423], [2.662, 5.057, 22.204], [1.217, 5.058, 23.728], [9.329, -0.191, 21.719], [2.705, 10.164, 18.039], [4.076, 6.803, 21.72], [6.47, 1.552, 23.73], [1.741, 8.4, 18.358], [4.743, 2.472, 12.02], [2.974, 6.767, 18.159], [4.185, -0.231, 19.53], [0.284, 8.561, 19.83], [10.283, 9.568, 17.63], [1.68, 1.813, 16.024], [2.921, 3.463, 18.126], [0.073, 6.805, 23.301], [0.395, 6.798, 17.899], [1.544, 6.806, 21.909], [4.028, 8.553, 23.676], [7.912, 8.554, 22.196], [7.434, 2.671, 14.852], [2.965, 1.541, 20.084], [6.796, 6.805, 21.908], [1.219, 8.552, 23.726], [9.55, 6.744, 19.585], [9.277, 8.556, 23.671], [4.026, 5.058, 23.681], [8.209, 5.12, 19.956], [-0.019, 1.506, 19.585], [9.506, 7.082, 14.971], [9.777, 8.335, 16.23], [0.333, 3.552, 15.569], [7.642, 4.501, 15.756], [3.78, 3.447, 16.001], [2.1, 9.985, 13.068], [2.039, 2.111, 11.966], [9.406, 2.277, 15.422], [5.484, 3.107, 17.791], [3.378, 1.761, 14.064], [8.374, 7.036, 17.898], [7.423, 9.496, 12.477], [6.644, 4.957, 17.708], [6.309, 5.919, 14.317], [0.889, 3.348, 13.764], [6.03, 0.941, 14.017], [1.637, 1.636, 18.255], [7.023, 1.271, 16.294], [1.551, 8.455, 16.164], [2.081, -0.152, 15.192], [0.255, 5.019, 19.798], [5.952, 8.418, 14.322], [8.017, -0.141, 18.474]]}, "run_times": ["melt and quench of 2 cells with the learned potential PET-MAD, 64 runs (168 atoms): 3,967 to 7,503 s each on 4 vCPUs (AMD EPYC).", "r²SCAN relaxation, 128 runs (168 atoms): 435 to 2,648 s each on 16 vCPUs (AMD EPYC, Intel Xeon).", "HSE06 single point, 4 runs (168 atoms): 721 to 2,052 s each on 16 vCPUs (AMD EPYC, Intel Xeon)."]}